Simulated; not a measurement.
{"material": "amorphous SiO₂/largely crystalline HfO₂ with an oxide layer of 75% Ba and 25% Mg", "family": "dipole layers between amorphous silica and largely crystalline hafnia", "design": {"dopant": "Ba", "codopant": "Mg", "share": 25}, "added_cations_1e14_per_cm2": {"Ba": 5.44, "Mg": 1.81}, "method": "Learned potentials made this structure. NEP89 quenched the two films, and PET-MAD relaxed them, and then, with every mass set to 25 u, melted the middle of the stack at 5000 K, held it at 3200 K for 4.5 ps, cooled it to 1400 K in 9 ps and then to 100 K, and relaxed it. r²SCAN at 500 eV (PAW, Γ point, dipole correction) then relaxed it for up to 12 steps, towards 0.12 eV/Å. Atoms tagged 0 stayed where the potentials put them, and those tagged 2 moved as one body. The undoped stacks' and crystalline oxides' values were calculated beforehand in the DFT code, with the same PAW files. A threshold shift is the vacuum step of a blank, which is the same stack with a layer of HfO₂, less this stack's.", "check_against_measurements": "This method missed its check: for six elements, differences between mean shifts were 0.32 V off, where 0.25 was allowed and predicting no change gives 0.44. That supports a large change's direction, and not its size. The other quantities are unchecked. No measured shift was compared for Ba.", "limits": "There is no silicon channel, gate metal or fixed charge, and the layer was put at the interface by hand. The potentials have no explicit long-range electrostatics. PET-MAD's energies favour large dipoles more than r²SCAN's do, so it probably exaggerates differences between layers. The slab's free faces can set its gap. The melt's height is fixed by an assumed volume for each oxide, which the added thickness mostly repeats.", "note": "This is one small glass. Its step scatters from glass to glass by 0.6 to 1.2 V, depending on the layer, so only the mean of many is a prediction. A state's shares are as the DFT code divides it among the atoms, and another division would give other shares.", "zero_of_the_shifts": "The blank only adds HfO₂ to HfO₂, which should shift nothing, yet its vacuum step lies 0.26 ± 0.05 V from that of the stack with no layer, for an unknown cause. So the zero of these shifts is unsure by about that much, and those from the blank were mostly more negative than the measured ones.", "threshold_shift_of_all_cells_V": {"mean": -1.314, "standard_error": 0.082, "cells": 126, "mean_from_the_stack_with_no_layer": -1.048}, "r2SCAN": {"vacuum_step_hafnia_less_silica_eV": 0.205, "slab_gap_eV": 3.877, "highest_filled_state_shares": {"O": 0.95, "Si": 0.0, "Hf": 0.05, "Mg": 0.0, "Ba": 0.0}, "lowest_empty_state_shares": {"O": 0.66, "Si": 0.21, "Hf": 0.0, "Mg": 0.04, "Ba": 0.08}, "threshold_shift_V": -1.495, "largest_force_left_eV_per_angstrom": 0.082, "dopants": {"Ba": {"effective_coordination_number": 5.36, "oxygen_bond_angstrom": 2.713, "share_of_its_oxygens_on_Si": 0.58, "share_of_its_oxygens_on_Hf": 0.5}, "Mg": {"effective_coordination_number": 3.44, "oxygen_bond_angstrom": 1.94, "share_of_its_oxygens_on_Si": 0.71, "share_of_its_oxygens_on_Hf": 0.29}}, "Si_O_Si_bridges": 41, "oxygens_on_one_Si": 13, "O_O_bonds": 0}, "structure_from_the_learned_potentials": {"cell_angstrom": [10.5, 10.5, 29.0], "elements": "O O O Si O Si Si Si Si O O O Si O O Si O O Si O Si O O Si O Si O Si O Si O O O O O Si O O Si O Si O O O O O O Si O O O O O O O Si O Si Si Si Si O Si O O O O O Si O O O O Hf O Hf Hf O O O O O O O O O Hf Hf O O O Hf O Hf O O O O Hf O Hf O O O Hf O Hf Hf O O O O Hf Hf Hf O Hf Hf O Hf O O O Hf Hf Hf O O O Hf O Hf O O O O O O O O Hf O O O O O Mg Ba Ba Ba O O O Ba O O Ba Ba O Mg", "tags": "1010011110010111110000110000100011111101010100100001000111101011010101002212212212222111212111222221221121112122122111121111221212211121211112221111111111111111", "positions_angstrom": [[3.324, 5.545, 9.476], [8.64, 5.703, 7.385], [2.032, 9.75, 8.994], [5.654, 4.928, 6.575], [6.681, 10.021, 8.684], [5.349, 0.394, 8.539], [1.062, 5.665, 11.872], [3.07, 6.746, 12.683], [1.832, 4.965, 9.104], [6.353, 4.644, 8.022], [8.553, 8.902, 7.267], [1.561, 2.023, 12.47], [1.719, 0.686, 8.366], [1.515, 10.362, 11.503], [7.052, 6.341, 11.805], [8.433, 0.853, 10.669], [4.379, 9.736, 7.879], [9.844, 1.465, 11.244], [2.967, 1.622, 5.797], [2.766, 3.223, 5.486], [8.082, 9.222, 8.764], [2.188, 3.916, 7.855], [8.043, 7.822, 9.707], [0.927, 1.379, 11.091], [8.873, 7.211, 5.238], [7.969, 4.474, 8.232], [9.904, 9.843, 5.226], [2.728, 4.519, 6.439], [10.187, 6.093, 12.473], [0.227, 0.651, 5.767], [0.451, 7.987, 6.607], [4.494, 1.259, 5.303], [5.633, 5.3, 13.944], [9.076, 10.19, 9.599], [8.122, 5.052, 9.751], [3.285, 8.832, 8.622], [1.434, 1.721, 9.592], [5.832, 6.512, 9.547], [8.563, 2.838, 5.844], [0.809, 10.188, 13.948], [8.208, 5.837, 5.814], [4.856, 0.998, 9.94], [2.876, 1.287, 7.391], [3.356, 0.414, 13.624], [8.455, 3.114, 7.458], [5.592, 3.574, 5.71], [3.539, 7.802, 13.727], [9.53, 8.482, 6.053], [0.432, 0.506, 7.382], [6.58, 5.996, 5.767], [1.726, 0.815, 5.105], [2.246, 5.352, 13.075], [4.114, 5.325, 6.701], [0.811, 6.047, 8.394], [7.326, 1.817, 5.428], [7.333, 6.427, 10.193], [7.602, 2.01, 9.994], [6.604, 10.294, 16.422], [4.337, 6.609, 10.087], [1.43, 6.865, 7.142], [1.873, 0.455, 13.046], [1.761, 5.754, 5.99], [5.855, 5.313, 12.395], [1.17, 4.64, 10.562], [8.563, 4.352, 5.158], [4.45, 6.336, 11.747], [5.712, 1.647, 7.542], [3.941, 8.181, 9.974], [5.797, 2.002, 5.971], [7.73, 10.454, 11.815], [2.737, 7.598, 7.772], [9.898, 2.016, 5.463], [8.186, 3.049, 22.082], [9.66, 10.048, 23.467], [2.752, 8.44, 16.376], [9.662, 3.048, 23.467], [1.822, 8.298, 22.363], [4.247, 7.205, 18.559], [0.456, 4.796, 23.834], [2.936, 6.548, 22.079], [9.53, 6.083, 17.914], [5.656, 6.55, 21.885], [8.514, 1.299, 23.895], [3.263, 4.798, 23.893], [8.184, 6.551, 22.083], [6.177, 0.256, 17.973], [5.409, 3.087, 19.713], [2.579, 8.344, 18.338], [0.455, 8.299, 23.837], [9.53, 8.065, 19.642], [5.655, 10.048, 21.886], [5.477, 10.227, 19.802], [4.304, 1.413, 20.078], [0.245, 6.412, 19.729], [0.409, 3.047, 21.879], [5.704, 1.298, 23.842], [2.938, 3.048, 22.078], [8.515, 8.3, 23.895], [4.409, 3.047, 23.469], [4.379, 4.862, 19.749], [7.073, 1.299, 22.371], [3.262, 1.299, 23.892], [7.806, 0.9, 16.288], [1.247, 10.085, 18.298], [7.074, 4.799, 22.369], [6.98, 6.366, 18.122], [5.694, 6.532, 19.705], [10.456, 9.95, 19.794], [0.406, 10.047, 21.88], [6.875, 4.791, 20.243], [0.407, 6.549, 21.88], [8.516, 4.801, 23.894], [8.6, 8.007, 17.708], [7.071, 8.3, 22.372], [1.825, 4.797, 22.363], [1.543, 1.321, 20.242], [2.849, 4.664, 18.387], [2.812, 1.268, 18.539], [6.788, 3.148, 18.215], [4.406, 10.048, 23.47], [1.522, 8.244, 20.226], [3.783, 9.864, 18.841], [1.591, 4.759, 20.222], [8.185, 4.691, 18.612], [1.824, 1.299, 22.363], [9.66, 6.549, 23.466], [6.86, 1.312, 20.199], [5.704, 4.798, 23.839], [1.552, 3.037, 18.251], [4.407, 6.547, 23.469], [5.659, 3.047, 21.885], [8.02, 1.406, 18.433], [9.543, 4.718, 20.089], [9.834, 8.269, 16.267], [3.262, 8.298, 23.891], [3.231, 5.044, 16.487], [0.455, 1.299, 23.834], [8.919, 10.024, 18.309], [1.626, 6.455, 18.23], [9.514, 1.295, 19.94], [0.209, 2.973, 19.762], [2.934, 10.049, 22.079], [8.184, 10.049, 22.082], [5.703, 8.298, 23.844], [5.406, 10.342, 15.342], [6.455, 8.391, 20.169], [5.876, 2.667, 10.243], [5.306, 9.893, 12.319], [4.267, 2.89, 15.467], [5.066, 6.975, 15.925], [9.31, 3.003, 18.099], [4.073, 2.933, 18.124], [7.033, 8.728, 16.58], [10.46, 0.354, 16.161], [2.803, 1.038, 16.536], [1.938, 7.091, 11.51], [1.013, 6.494, 15.645], [9.875, 8.723, 12.154], [5.676, 4.018, 11.521], [3.428, 10.045, 15.444]]}, "structure_after_r2SCAN": {"cell_angstrom": [10.5, 10.5, 29.0], "elements": "O O O Si O Si Si Si Si O O O Si O O Si O O Si O Si O O Si O Si O Si O Si O O O O O Si O O Si O Si O O O O O O Si O O O O O O O Si O Si Si Si Si O Si O O O O O Si O O O O Hf O Hf Hf O O O O O O O O O Hf Hf O O O Hf O Hf O O O O Hf O Hf O O O Hf O Hf Hf O O O O Hf Hf Hf O Hf Hf O Hf O O O Hf Hf Hf O O O Hf O Hf O O O O O O O O Hf O O O O O Mg Ba Ba Ba O O O Ba O O Ba Ba O Mg", "tags": "1010011110010111110000110000100011111101010100100001000111101011010101002212212212222111212111222221221121112122122111121111221212211121211112221111111111111111", "positions_angstrom": [[3.351, 5.547, 9.442], [8.64, 5.703, 7.385], [2.063, 9.761, 8.994], [5.654, 4.928, 6.575], [6.681, 10.021, 8.684], [5.347, 0.39, 8.538], [1.093, 5.691, 11.87], [3.101, 6.79, 12.641], [1.849, 4.974, 9.105], [6.353, 4.644, 8.022], [8.553, 8.902, 7.267], [1.521, 2.081, 12.411], [1.719, 0.686, 8.366], [1.431, 10.411, 11.461], [7.059, 6.344, 11.794], [8.408, 0.866, 10.649], [4.393, 9.73, 7.85], [9.793, 1.557, 11.188], [2.967, 1.622, 5.797], [2.766, 3.223, 5.486], [8.082, 9.222, 8.764], [2.188, 3.916, 7.855], [8.062, 7.822, 9.701], [0.871, 1.43, 11.051], [8.873, 7.211, 5.238], [7.969, 4.474, 8.232], [9.904, 9.843, 5.226], [2.728, 4.519, 6.439], [10.21, 6.104, 12.463], [0.227, 0.651, 5.767], [0.451, 7.987, 6.607], [4.494, 1.259, 5.303], [5.621, 5.335, 13.932], [9.071, 10.206, 9.586], [8.14, 5.053, 9.746], [3.306, 8.831, 8.611], [1.406, 1.746, 9.556], [5.862, 6.521, 9.526], [8.563, 2.838, 5.844], [0.778, 10.25, 13.907], [8.208, 5.837, 5.814], [4.818, 0.97, 9.93], [2.876, 1.287, 7.391], [3.316, 0.465, 13.536], [8.455, 3.114, 7.458], [5.592, 3.574, 5.71], [3.62, 7.9, 13.6], [9.53, 8.482, 6.053], [0.432, 0.506, 7.382], [6.58, 5.996, 5.767], [1.726, 0.815, 5.105], [2.279, 5.41, 13.072], [4.114, 5.325, 6.701], [0.811, 6.047, 8.394], [7.326, 1.817, 5.428], [7.353, 6.426, 10.188], [7.538, 1.998, 9.975], [6.471, 10.314, 16.308], [4.365, 6.605, 10.061], [1.43, 6.865, 7.142], [1.83, 0.516, 12.992], [1.761, 5.754, 5.99], [5.858, 5.322, 12.39], [1.209, 4.652, 10.57], [8.563, 4.352, 5.158], [4.462, 6.318, 11.709], [5.712, 1.647, 7.542], [3.967, 8.174, 9.951], [5.797, 2.002, 5.971], [7.751, 10.45, 11.807], [2.737, 7.598, 7.772], [9.898, 2.016, 5.463], [7.958, 3.083, 21.977], [9.431, 10.082, 23.362], [2.597, 8.432, 16.263], [9.433, 3.082, 23.362], [1.594, 8.332, 22.259], [4.061, 7.261, 18.486], [0.227, 4.83, 23.73], [2.707, 6.582, 21.974], [9.352, 6.105, 17.774], [5.428, 6.584, 21.78], [8.286, 1.333, 23.79], [3.035, 4.832, 23.788], [7.956, 6.585, 21.978], [6.022, 0.233, 17.856], [5.223, 3.117, 19.62], [2.385, 8.376, 18.224], [0.226, 8.332, 23.732], [9.337, 8.091, 19.518], [5.427, 10.082, 21.781], [5.286, 10.251, 19.703], [4.111, 1.433, 19.977], [0.052, 6.444, 19.63], [0.181, 3.081, 21.774], [5.475, 1.332, 23.737], [2.709, 3.082, 21.974], [8.287, 8.334, 23.791], [4.181, 3.081, 23.364], [4.193, 4.9, 19.636], [6.844, 1.333, 22.266], [3.034, 1.333, 23.787], [7.641, 0.948, 16.17], [1.065, 10.121, 18.186], [6.846, 4.833, 22.264], [6.789, 6.412, 18.013], [5.508, 6.571, 19.61], [10.267, 9.983, 19.686], [0.178, 10.081, 21.775], [6.678, 4.816, 20.128], [0.179, 6.582, 21.775], [8.288, 4.835, 23.79], [8.458, 8.039, 17.573], [6.842, 8.333, 22.267], [1.596, 4.83, 22.259], [1.328, 1.344, 20.132], [2.654, 4.678, 18.308], [2.626, 1.283, 18.462], [6.583, 3.183, 18.087], [4.178, 10.082, 23.365], [1.318, 8.284, 20.106], [3.603, 9.888, 18.727], [1.385, 4.782, 20.108], [7.992, 4.729, 18.497], [1.595, 1.332, 22.258], [9.432, 6.582, 23.362], [6.653, 1.345, 20.075], [5.476, 4.831, 23.734], [1.35, 3.054, 18.14], [4.179, 6.581, 23.364], [5.43, 3.081, 21.78], [7.835, 1.437, 18.332], [9.34, 4.761, 19.972], [9.729, 8.325, 16.17], [3.034, 8.332, 23.786], [3.079, 5.05, 16.41], [0.226, 1.333, 23.73], [8.755, 10.059, 18.183], [1.45, 6.48, 18.135], [9.306, 1.327, 19.828], [0.006, 3.006, 19.656], [2.706, 10.082, 21.975], [7.955, 10.083, 21.978], [5.474, 8.332, 23.739], [5.268, 10.379, 15.235], [6.262, 8.426, 20.072], [5.817, 2.616, 10.31], [5.312, 9.869, 12.433], [4.259, 2.89, 15.51], [4.901, 6.972, 15.92], [9.12, 3.038, 17.986], [3.874, 2.954, 18.054], [6.927, 8.754, 16.388], [10.321, 0.45, 16.08], [2.658, 1.07, 16.441], [1.957, 7.111, 11.472], [0.799, 6.431, 15.601], [9.876, 8.743, 12.175], [5.682, 4.024, 11.521], [3.278, 10.066, 15.378]]}, "run_times": ["melt and quench of 2 cells with the learned potential PET-MAD, 64 runs (160 atoms): 1,938 to 5,224 s each on 4 vCPUs (AMD EPYC, Intel Xeon).", "r²SCAN relaxation, 127 runs (160 atoms): 118 to 1,087 s each on 16 vCPUs (AMD EPYC, Intel Xeon).", "HSE06 single point, 4 runs (160 atoms): 480 to 941 s each on 16 vCPUs (AMD EPYC, Intel Xeon)."]}